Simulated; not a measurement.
{"title": "Diffusion of Cr through Hf, by vacancies", "series": ["Cr in elemental metals, on the host's site", "Guests in Hf, on the host's site"], "method": "Plane-wave PAW DFT in our DFT code, in a neutral periodic cell of the ideal crystal, of fixed size, at 0 K, with no zero-point energy or spin–orbit coupling. The learned potential PET-MAD-S 1.6 proposed starting structures, and gives none of the values. r²SCAN relaxed them with quicker settings: a 2×2×2 k-mesh, a smearing of 0.2 eV, coarser grids, larger cores for a host's late metals, and plane waves that fade out around 390 eV. r²SCAN's energies are single points at those structures, on a 5×5×5 mesh (interpolated from a coarser one) with that cutoff at 510 eV and a search for lower electronic and magnetic states, and are extrapolated from a smearing of 0.1 eV to none. PBEsol, RPBE and optB86b-vdW gave single points on the coarse mesh, with spin only where r²SCAN has moments and with those structures stretched to each one's own lattice, and take r²SCAN's correction for the mesh.", "search": "The potential found 11 forms and tried 76 paths between them. r²SCAN then made 14 relaxations, screened the saddles that could matter by single points, and made 7 climbing-image elastic bands, from bent starts. No saddle's vibrations were calculated. The search allows one vacancy, within 5.7 Å of the guest, and at most one host atom on a wrong site, so it leaves out clusters of vacancies. This is diffusion through the perfect lattice, while in a real film grain boundaries are often much faster.", "definitions": "The migration barrier is the highest saddle of the lowest path found on which the guest can travel without end, over the defect's lowest form. The pair has to travel as a whole, so the vacancy must also get round the guest, or leave it and come back. A binding energy is positive where the two attract. The activation energies are the highest saddle over the lone guest on its site, with and without the cost of making the vacancy, and hold at low temperature while few guests are paired. But where a vacancy costs less than the binding energy, most guests on these sites are paired in equilibrium, so the one with equilibrium vacancies counts from the pair, and equals the migration barrier. Clusters aren't allowed for. A guest that prefers another sort of site has to pay that difference too. A removed host atom joins the host. A relaxation volume is by how much the defect would swell the crystal at a fixed shape (which the bulk modulus also assumes), and directions are on the conventional cell's three axes.", "known_errors": "Against measurements, the main method's activation energies were 7% off on average (0.23 eV, and at worst 32% too low, for Pt in Pt) for self-diffusion in 9 metals, and 6% off on average (0.22 eV, and at worst 17% too high, for Al in Zr) for 14 solutes in Ni, W, Ti and Zr. Differences between guests in one host were off by 0.28 eV, which is 74% of their mean size, and 10 of the 11 over 0.3 eV had the right sign. That misses our mark for the differences. The barrier wasn't checked apart from the other terms. In tests, a final mesh 1.6 times as dense moved 9 barriers by 0.01 eV on average (0.4% of their size, and 0.03 eV at most), and 21 vacancies' formation energies by 0.03 eV on average (1.4% of their size, and 0.13 eV at most). Cells of twice the size moved 14 barriers by 0.09 eV on average (3.0% of their size, and 0.39 eV at most), and 12 vacancies' formation energies by 0.07 eV on average (2.3% of their size, and 0.29 eV at most). VASP in our DFT code's place moved 7 barriers by 0.01 eV on average (0.3% of their size, and 0.02 eV at most), and 4 vacancies' formation energies by 0.01 eV on average (0.3% of their size, and 0.02 eV at most). The search can miss a lower path or form. Of 53 routes that a test searched again, twice as hard and with other potentials, 4 ended with a saddle or a resting form over 0.1 eV lower, and 2 with one that much higher, by up to 23% of the barrier. Binding energies are less sure in proportion. The denser mesh moved 7 of them by 0.03 eV on average (9% of their size, and 0.06 eV at most), and the larger cells moved 10 by 0.04 eV (10%, and 0.14 eV at most).", "host": {"name": "Hf", "structure": "hexagonal close-packed", "space_group": "P6_3/mmc (194)", "r²SCAN lattice constants, Å": [3.199, 3.199, 5.047], "r²SCAN bulk modulus, GPa": 110, "supercell": "96 sites, at least 12.79 Å from their images"}, "values": {"migration barrier, eV": {"r²SCAN": 0.85, "PBEsol": 0.82, "RPBE": 0.75, "optB86b-vdW": 0.79}, "vacancy's formation energy, eV": {"r²SCAN": 2.52, "PBEsol": 2.35, "RPBE": 2.24, "optB86b-vdW": 2.32}, "activation energy with equilibrium vacancies, eV": {"r²SCAN": 3.34, "PBEsol": 3.18, "RPBE": 3.01, "optB86b-vdW": 3.12}, "binding energy of the lowest pair, eV": {"r²SCAN": 0.03, "PBEsol": -0.01, "RPBE": -0.02, "optB86b-vdW": -0.01}, "activation energy at a fixed concentration of vacancies, eV": {"r²SCAN": 0.82, "PBEsol": 0.83, "RPBE": 0.77, "optB86b-vdW": 0.8}, "r²SCAN binding energy of a pair 5.5 Å apart, partly with the quicker settings, eV": -0.04, "the path's highest hop that moves the guest": {"in which": "the guest moves 3.17 Å", "its top over the lowest pair, eV": {"r²SCAN": 0.85, "PBEsol": 0.82, "RPBE": 0.75, "optB86b-vdW": 0.79}}, "directions": "That barrier is for travel within the (0 0 1) plane or any equivalent. A vacancy that goes further than 5.7 Å from the guest wasn't tried, and might open more directions at that barrier.", "migration barrier in all three dimensions (an upper bound), eV": {"r²SCAN": 0.9, "PBEsol": 0.86, "RPBE": 0.78, "optB86b-vdW": 0.82}, "agreement": "r²SCAN, PBEsol, RPBE and optB86b-vdW put the migration barrier from 0.75 to 0.85 eV, a spread of 12% of r²SCAN's value."}, "rates": {"about": "Each is log₁₀ of a rate in s⁻¹, as ν exp(−E/kT) with that functional's energy. ν is 2.7 THz, the frequency in a sine-shaped well of the limiting hop's r²SCAN height, length and mass. That leaves out the entropy and the number of equivalent hops, which can add two or more decades, and an error of 0.1 eV is 0.75 decades at 400 °C.", "one pair's passages over the highest saddle": {"100 °C": {"r²SCAN": 0.9, "PBEsol": 1.4, "RPBE": 2.2, "optB86b-vdW": 1.8}, "400 °C": {"r²SCAN": 6.1, "PBEsol": 6.3, "RPBE": 6.8, "optB86b-vdW": 6.5}, "800 °C": {"r²SCAN": 8.4, "PBEsol": 8.6, "RPBE": 8.9, "optB86b-vdW": 8.7}}, "one guest atom's, with equilibrium vacancies": {"100 °C": {"r²SCAN": -32.7, "PBEsol": -30.5, "RPBE": -28.3, "optB86b-vdW": -29.7}, "400 °C": {"r²SCAN": -12.6, "PBEsol": -11.4, "RPBE": -10.1, "optB86b-vdW": -11.0}, "800 °C": {"r²SCAN": -3.3, "PBEsol": -2.5, "RPBE": -1.7, "optB86b-vdW": -2.2}}}, "the lowest form, in r²SCAN": {"form": "The guest is on a site of Hf, 0.02 Å from its centre. Empty site: Hf (3.1 Å from the guest).", "guest's nearest atoms' distances, Å": {"Hf": [3.04, 3.04, 3.07, 3.11, 3.11, 3.13, 3.13, 3.18, 3.18, 3.2, 3.21]}, "guest's moment, μB": 3.64, "relaxation volume, Å³": -13.5, "atoms around the guest (x y z from it, Å)": "Hf -1.52 -0.96 2.45; Hf 0.07 1.80 2.45; Hf 1.59 -0.92 -2.46; Hf -1.58 -0.91 -2.52; Hf 0.00 1.82 -2.52; Hf 1.54 -2.73 0.04; Hf 3.13 0.04 0.04; Hf -3.18 0.03 -0.01; Hf -1.61 2.74 -0.01; Hf -1.58 -2.79 -0.04; Hf 1.63 2.76 -0.04"}, "the highest saddle, in r²SCAN": {"on a hop in which": "the guest moves 3.17 Å", "guest's nearest atoms' distances, Å": {"Hf": [2.64, 2.92, 2.92, 3.14, 3.28, 3.28, 3.29, 3.29]}, "guest's moment, μB": 3.75, "relaxation volume, Å³": -11.3, "atoms around the guest (x y z from it, Å)": "Hf 0.00 2.64 0.00; Hf 0.00 -1.36 2.58; Hf 0.00 -1.36 -2.58; Hf 0.00 -3.14 0.00; Hf -1.57 1.47 2.48; Hf 1.57 1.47 2.48; Hf -1.57 1.47 -2.49; Hf 1.57 1.47 -2.49"}, "path": {"about": "Energies here are r²SCAN's with the quicker settings, over form A, which is the lowest with the final ones. These hops can be repeated without end, and each round advances the guest by 2.77 Å along [2 1 0] on average.", "forms": {"A": {"energy, eV": 0.0, "form": "The guest is on a site of Hf, 0.02 Å from its centre. Empty site: Hf (3.1 Å from the guest)."}, "B": {"energy, eV": 0.06, "form": "The guest is on a site of Hf, 0.08 Å from its centre. Empty site: Hf (3.2 Å from the guest)."}, "C": {"energy, eV": 0.72, "form": "The guest is on a site of Hf, 0.3 Å from its centre. Empty or shared sites: Hf (3.4 Å from the guest), Hf (3.5 Å from the guest). An atom of Hf lies off the sites, 2.63 Å from the guest."}}, "hops": [{"from": "A", "to": "B", "in which": "an atom of Hf moves 3.01 Å", "top, eV": 0.76}, {"from": "B", "to": "C", "in which": "an atom of Hf moves 1.59 Å", "top, eV": 0.73}, {"from": "C", "to": "B", "in which": "an atom of Hf moves 1.59 Å", "top, eV": 0.73}, {"from": "B", "to": "B", "in which": "the guest moves 3.17 Å", "top, eV": 0.85}, {"from": "B", "to": "A", "in which": "an atom of Hf moves 3.01 Å", "top, eV": 0.76}]}, "run_times": ["r²SCAN relaxation of the perfect supercell, in our DFT code (96 atoms): 105 s on 16 vCPUs (AMD EPYC).", "r²SCAN single points at the full cutoff, on the fine mesh with a search for lower electronic states, and on the coarse mesh, in our DFT code, 2 runs (95 to 96 atoms): 1,486 to 1,832 s each on 32 vCPUs (AMD EPYC, Intel Xeon).", "single points in PBEsol, RPBE, optB86b-vdW, in our DFT code, 2 runs (95 to 96 atoms): 371 to 652 s each on 8 vCPUs (AMD EPYC).", "relaxations of a reference crystal or molecule in each functional, in our DFT code, 4 runs (2 atoms): 9 to 24 s each on 8 vCPUs (AMD EPYC).", "a search for forms and paths with the learned potential PET-MAD-S 1.6, which only proposes structures (95 atoms): 856 s on 8 vCPUs (AMD EPYC).", "a stretch of the search for the lowest path, which is many r²SCAN relaxations and elastic bands, in our DFT code (95 atoms): 843 s on one H100.", "r²SCAN single points at the full cutoff, on the fine mesh with a search for lower electronic states, and on the coarse mesh, in our DFT code, 7 runs (95 to 96 atoms): 52 to 73 s each on one H100.", "single points in PBEsol, RPBE, optB86b-vdW, in our DFT code, 2 runs (95 to 96 atoms): 48 to 302 s each on one H100.", "a search for single sites' forms with the learned potential PET-MAD-S 1.6, which only proposes structures, 2 runs (95 to 96 atoms): 54 to 109 s each on 4 vCPUs (AMD EPYC, Intel Xeon).", "r²SCAN relaxations of one site, in our DFT code, 2 runs (95 to 96 atoms): 364 to 1,019 s each on 8 vCPUs (AMD EPYC, AMD EPYC 9755)."]}